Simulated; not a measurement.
{"material": "amorphous SiO₂/largely crystalline HfO₂ with an oxide layer of 50% Ba and 50% La", "family": "dipole layers between amorphous silica and largely crystalline hafnia", "design": {"dopant": "Ba", "codopant": "La", "share": 50}, "added_cations_1e14_per_cm2": {"Ba": 3.63, "La": 3.63}, "method": "Learned potentials made this structure. NEP89 quenched the two films, and PET-MAD relaxed them, and then, with every mass set to 25 u, melted the middle of the stack at 5000 K, held it at 3200 K for 4.5 ps, cooled it to 1400 K in 9 ps and then to 100 K, and relaxed it. r²SCAN at 500 eV (PAW, Γ point, dipole correction) then relaxed it for up to 12 steps, towards 0.12 eV/Å. Atoms tagged 0 stayed where the potentials put them, and those tagged 2 moved as one body. The undoped stacks' and crystalline oxides' values were calculated beforehand in the DFT code, with the same PAW files. A threshold shift is the vacuum step of a blank, which is the same stack with a layer of HfO₂, less this stack's.", "check_against_measurements": "This method missed its check: for six elements, differences between mean shifts were 0.32 V off, where 0.25 was allowed and predicting no change gives 0.44. That supports a large change's direction, and not its size. The other quantities are unchecked. No measured shift was compared for Ba.", "limits": "There is no silicon channel, gate metal or fixed charge, and the layer was put at the interface by hand. The potentials have no explicit long-range electrostatics. PET-MAD's energies favour large dipoles more than r²SCAN's do, so it probably exaggerates differences between layers. The slab's free faces can set its gap. The melt's height is fixed by an assumed volume for each oxide, which the added thickness mostly repeats.", "note": "This is one small glass. Its step scatters from glass to glass by 0.6 to 1.2 V, depending on the layer, so only the mean of many is a prediction. A state's shares are as the DFT code divides it among the atoms, and another division would give other shares.", "zero_of_the_shifts": "The blank only adds HfO₂ to HfO₂, which should shift nothing, yet its vacuum step lies 0.26 ± 0.05 V from that of the stack with no layer, for an unknown cause. So the zero of these shifts is unsure by about that much, and those from the blank were mostly more negative than the measured ones.", "threshold_shift_of_all_cells_V": {"mean": -1.017, "standard_error": 0.071, "cells": 128, "mean_from_the_stack_with_no_layer": -0.752}, "r2SCAN": {"vacuum_step_hafnia_less_silica_eV": 0.853, "slab_gap_eV": 3.328, "highest_filled_state_shares": {"O": 0.95, "Si": 0.0, "Hf": 0.04, "La": 0.0, "Ba": 0.01}, "lowest_empty_state_shares": {"O": 0.68, "Si": 0.27, "Hf": 0.0, "La": 0.02, "Ba": 0.02}, "threshold_shift_V": -1.738, "largest_force_left_eV_per_angstrom": 0.106, "dopants": {"Ba": {"effective_coordination_number": 4.81, "oxygen_bond_angstrom": 2.639, "share_of_its_oxygens_on_Si": 0.5, "share_of_its_oxygens_on_Hf": 0.39}, "La": {"effective_coordination_number": 4.9, "oxygen_bond_angstrom": 2.387, "share_of_its_oxygens_on_Si": 0.23, "share_of_its_oxygens_on_Hf": 0.54}}, "Si_O_Si_bridges": 44, "oxygens_on_one_Si": 7, "O_O_bonds": 0}, "structure_from_the_learned_potentials": {"cell_angstrom": [10.5, 10.5, 30.0], "elements": "O Si O O O O Si O O O Si O O Si O O Si Si Si O O Si O O O Si Si O Si O O O Si O O Si Si O O Si O Si O Si O O O O Si Si O O Si O O Si O O Si O O O O O O O Si O O O Si O O O Hf O O O O O Hf O O Hf O O Hf O O O Hf O O O Hf O O O Hf O Hf O O O O O O O O O O O Hf O O Hf Hf Hf O O Hf O O Hf Hf Hf Hf Hf Hf Hf O O O Hf Hf Hf O O O O O O Hf O La O O O Ba O Ba Ba O La O Ba O La O La O O", "tags": "010010001011001101110100101100110100100110001000000100100001011101101111112212221112112212212112212111222112122222112122222121222111111121111212111111111111111111", "positions_angstrom": [[7.891, 5.193, 6.613], [9.487, 1.483, 10.735], [6.822, 0.282, 8.342], [1.609, 0.13, 8.293], [10.126, 1.219, 9.293], [0.536, 1.276, 6.172], [8.693, 3.921, 7.277], [8.406, 7.182, 8.314], [6.507, 9.055, 14.55], [0.491, 7.145, 8.206], [8.558, 3.823, 10.395], [7.967, 2.023, 10.118], [2.058, 3.404, 5.663], [9.74, 7.282, 9.253], [10.362, 6.193, 10.374], [6.647, 8.603, 10.302], [4.563, 2.6, 8.551], [1.082, 7.304, 13.518], [1.469, 6.321, 10.755], [7.513, 4.496, 11.304], [5.439, 8.671, 8.046], [9.582, 9.061, 11.807], [3.94, 5.146, 5.524], [1.858, 6.798, 5.933], [2.277, 7.618, 10.094], [4.308, 0.776, 6.223], [5.601, 7.81, 11.322], [0.389, 8.493, 12.575], [6.03, 9.64, 9.196], [7.02, 7.79, 6.14], [6.256, 0.788, 12.412], [1.703, 1.685, 10.603], [7.302, 1.797, 8.609], [9.548, 8.587, 10.23], [4.41, 7.724, 5.778], [0.564, 7.515, 6.61], [7.264, 7.878, 13.722], [9.622, 7.086, 5.982], [4.414, 2.258, 5.474], [3.065, 2.22, 11.314], [9.559, 0.241, 11.73], [1.221, 1.483, 9.095], [6.127, 2.892, 8.649], [3.434, 6.524, 6.26], [4.712, 8.977, 12.052], [3.928, 3.719, 7.597], [5.436, 10.142, 5.865], [4.317, 1.161, 7.814], [8.194, 6.815, 6.734], [3.628, 3.622, 6.008], [8.135, 2.38, 7.325], [0.155, 6.22, 14.288], [0.884, 2.815, 6.592], [3.536, 6.479, 7.87], [9.784, 3.03, 11.21], [1.424, 10.497, 6.671], [8.848, 4.271, 8.838], [2.868, 0.084, 5.935], [5.616, 8.594, 6.429], [6.622, 2.382, 15.246], [0.703, 9.109, 6.352], [6.328, 7.082, 12.568], [2.499, 5.265, 10.012], [5.048, 0.061, 10.089], [10.112, 3.799, 6.504], [4.023, 2.674, 10.067], [3.404, 6.563, 9.476], [1.507, 2.741, 8.108], [4.766, 6.784, 10.35], [8.349, 8.687, 12.75], [5.015, 0.062, 11.744], [2.094, 7.893, 14.605], [4.647, 8.992, 18.69], [9.884, 0.047, 16.916], [9.988, 0.696, 22.996], [8.24, 10.08, 22.71], [9.945, 0.965, 20.82], [6.488, 9.758, 24.521], [8.239, 7.356, 22.518], [8.236, 2.106, 22.51], [9.924, 4.95, 19.007], [8.17, 1.017, 18.887], [6.469, 0.952, 20.825], [4.737, 8.61, 24.099], [9.969, 8.755, 20.517], [1.215, 8.984, 18.689], [1.236, 8.612, 24.102], [1.236, 4.833, 22.712], [6.446, 8.719, 20.516], [4.737, 10.081, 22.707], [8.237, 3.357, 24.096], [8.101, 3.76, 18.793], [8.238, 4.831, 22.71], [3.018, 3.514, 20.673], [8.238, 7.641, 20.353], [2.988, 2.065, 24.466], [2.992, 7.316, 24.474], [9.994, 3.466, 20.486], [6.487, 5.945, 23.001], [2.973, 0.959, 20.807], [9.883, 10.243, 19.004], [2.922, 3.144, 15.771], [4.735, 4.833, 22.711], [6.484, 7.317, 24.469], [6.486, 2.065, 24.464], [2.999, 6.192, 20.862], [4.739, 1.047, 18.938], [4.733, 7.357, 22.514], [2.955, 8.724, 20.564], [4.735, 2.106, 22.51], [9.984, 2.064, 24.469], [1.237, 10.082, 22.709], [2.987, 0.696, 22.995], [1.234, 7.359, 22.52], [1.162, 1.009, 18.93], [8.228, 2.348, 20.376], [8.239, 8.609, 24.1], [2.98, 4.951, 19.262], [2.986, 9.758, 24.522], [1.234, 2.109, 22.512], [4.736, 3.357, 24.096], [9.989, 9.756, 24.525], [9.984, 7.314, 24.478], [1.2, 7.636, 20.351], [9.987, 5.947, 23.004], [1.223, 2.369, 20.408], [1.235, 3.36, 24.098], [6.489, 0.694, 22.994], [2.986, 5.948, 23.003], [6.48, 10.203, 19.034], [8.21, 8.981, 18.71], [6.449, 3.51, 20.71], [10.048, 5.116, 17.071], [6.483, 4.963, 19.318], [4.696, 7.647, 20.339], [4.743, 2.346, 20.447], [6.486, 4.506, 24.524], [6.459, 6.215, 20.883], [6.244, 0.077, 16.972], [9.988, 6.228, 20.781], [4.721, 6.198, 18.872], [9.986, 4.505, 24.526], [2.942, 10.22, 19.053], [2.985, 4.506, 24.526], [1.088, 1.853, 16.695], [4.769, 3.71, 18.702], [2.965, 3.388, 12.374], [8.144, 6.243, 18.896], [10.465, 7.605, 16.573], [1.332, 6.235, 18.87], [5.813, 3.219, 12.798], [8.583, 4.516, 15.23], [3.02, 0.338, 17.014], [7.765, 0.38, 15.437], [1.732, 6.284, 12.351], [4.276, 8.777, 15.878], [7.882, 6.844, 14.743], [4.779, 2.111, 16.772], [1.39, 3.653, 18.714], [1.66, 4.186, 14.136], [3.682, 0.94, 12.098], [0.089, 2.832, 14.833]]}, "structure_after_r2SCAN": {"cell_angstrom": [10.5, 10.5, 30.0], "elements": "O Si O O O O Si O O O Si O O Si O O Si Si Si O O Si O O O Si Si O Si O O O Si O O Si Si O O Si O Si O Si O O O O Si Si O O Si O O Si O O Si O O O O O O O Si O O O Si O O O Hf O O O O O Hf O O Hf O O Hf O O O Hf O O O Hf O O O Hf O Hf O O O O O O O O O O O Hf O O Hf Hf Hf O O Hf O O Hf Hf Hf Hf Hf Hf Hf O O O Hf Hf Hf O O O O O O Hf O La O O O Ba O Ba Ba O La O Ba O La O La O O", "tags": "010010001011001101110100101100110100100110001000000100100001011101101111112212221112112212212112212111222112122222112122222121222111111121111212111111111111111111", "positions_angstrom": [[7.891, 5.193, 6.613], [9.484, 1.518, 10.701], [6.822, 0.282, 8.342], [1.609, 0.13, 8.293], [10.11, 1.269, 9.247], [0.536, 1.276, 6.172], [8.693, 3.921, 7.277], [8.406, 7.182, 8.314], [6.162, 9.149, 14.339], [0.491, 7.145, 8.206], [8.548, 3.857, 10.395], [7.963, 2.061, 10.111], [2.058, 3.404, 5.663], [9.74, 7.282, 9.253], [10.367, 6.218, 10.375], [6.64, 8.592, 10.278], [4.563, 2.6, 8.551], [0.873, 7.298, 13.43], [1.474, 6.386, 10.741], [7.52, 4.568, 11.281], [5.439, 8.671, 8.046], [9.47, 9.099, 11.75], [3.94, 5.146, 5.524], [1.858, 6.798, 5.933], [2.285, 7.664, 10.054], [4.308, 0.776, 6.223], [5.574, 7.814, 11.287], [0.279, 8.512, 12.462], [6.03, 9.64, 9.196], [7.02, 7.79, 6.14], [6.224, 0.862, 12.417], [1.66, 1.625, 10.609], [7.302, 1.797, 8.609], [9.484, 8.609, 10.17], [4.41, 7.724, 5.778], [0.564, 7.515, 6.61], [7.097, 8.037, 13.667], [9.622, 7.086, 5.982], [4.414, 2.258, 5.474], [3.01, 2.2, 11.3], [9.528, 0.27, 11.661], [1.221, 1.483, 9.095], [6.127, 2.892, 8.649], [3.434, 6.524, 6.26], [4.67, 8.992, 11.96], [3.928, 3.719, 7.597], [5.436, 10.142, 5.865], [4.317, 1.161, 7.814], [8.194, 6.815, 6.734], [3.628, 3.622, 6.008], [8.135, 2.38, 7.325], [-0.181, 6.195, 13.932], [0.884, 2.815, 6.592], [3.536, 6.479, 7.87], [9.803, 3.069, 11.173], [1.424, 10.497, 6.671], [8.848, 4.271, 8.838], [2.868, 0.084, 5.935], [5.616, 8.594, 6.429], [5.862, 2.718, 14.985], [0.703, 9.109, 6.352], [6.276, 7.073, 12.532], [2.48, 5.302, 10.005], [5.081, 0.097, 10.081], [10.112, 3.799, 6.504], [3.973, 2.654, 10.043], [3.392, 6.58, 9.466], [1.507, 2.741, 8.108], [4.764, 6.77, 10.313], [8.196, 8.801, 12.66], [5.018, 0.087, 11.744], [1.709, 7.909, 14.623], [3.807, 9.241, 18.335], [9.066, 0.249, 16.548], [9.092, 0.965, 22.598], [7.345, 10.349, 22.311], [9.043, 1.219, 20.425], [5.593, 10.027, 24.123], [7.344, 7.625, 22.119], [7.34, 2.375, 22.112], [9.031, 5.194, 18.668], [7.31, 1.274, 18.467], [5.604, 1.228, 20.426], [3.842, 8.879, 23.7], [9.086, 9.0, 20.155], [0.337, 9.224, 18.34], [0.341, 8.881, 23.704], [0.341, 5.102, 22.314], [5.567, 8.984, 20.163], [3.842, 10.35, 22.308], [7.341, 3.626, 23.698], [7.216, 4.002, 18.378], [7.343, 5.1, 22.312], [2.15, 3.791, 20.311], [7.348, 7.889, 19.967], [2.093, 2.334, 24.067], [2.097, 7.585, 24.076], [9.11, 3.713, 20.094], [5.592, 6.214, 22.602], [2.096, 1.235, 20.409], [9.015, 10.464, 18.671], [2.028, 3.265, 15.335], [3.84, 5.102, 22.312], [5.589, 7.586, 24.071], [5.591, 2.334, 24.065], [2.121, 6.461, 20.46], [3.871, 1.295, 18.564], [3.838, 7.626, 22.116], [2.089, 8.986, 20.182], [3.84, 2.375, 22.112], [9.088, 2.333, 24.07], [0.341, 10.35, 22.311], [2.092, 0.965, 22.596], [0.339, 7.628, 22.121], [0.284, 1.227, 18.581], [7.341, 2.598, 19.973], [7.343, 8.878, 23.702], [2.1, 5.194, 18.876], [2.091, 10.027, 24.124], [0.338, 2.378, 22.114], [3.84, 3.626, 23.697], [9.094, 10.025, 24.127], [9.089, 7.583, 24.08], [0.333, 7.885, 19.979], [9.091, 6.216, 22.605], [0.358, 2.623, 20.026], [0.34, 3.628, 23.7], [5.594, 0.963, 22.596], [2.091, 6.216, 22.604], [5.615, 10.466, 18.695], [7.321, 9.238, 18.358], [5.564, 3.779, 20.3], [9.296, 5.254, 16.744], [5.596, 5.215, 18.909], [3.824, 7.891, 19.959], [3.855, 2.618, 20.056], [5.591, 4.774, 24.125], [5.566, 6.475, 20.468], [5.388, 0.312, 16.608], [9.1, 6.486, 20.394], [3.844, 6.461, 18.449], [9.091, 4.774, 24.128], [2.072, 10.466, 18.684], [2.09, 4.774, 24.127], [0.259, 2.031, 16.37], [3.87, 3.957, 18.292], [2.826, 3.399, 12.29], [7.268, 6.484, 18.498], [9.885, 7.754, 16.248], [0.448, 6.478, 18.499], [5.557, 3.421, 12.626], [7.873, 4.658, 15.031], [2.178, 0.539, 16.662], [7.114, 0.67, 15.217], [1.74, 6.363, 12.324], [3.821, 8.863, 15.751], [7.771, 7.139, 14.763], [3.933, 2.305, 16.386], [0.551, 3.87, 18.352], [0.864, 4.041, 13.604], [3.663, 0.944, 12.079], [-0.823, 2.825, 14.438]]}, "run_times": ["melt and quench of 2 cells with the learned potential PET-MAD, 64 runs (162 atoms): 1,986 to 5,332 s each on 4 vCPUs (AMD EPYC, Intel Xeon).", "r²SCAN relaxation, 128 runs (162 atoms): 138 to 1,000 s each on 16 vCPUs (AMD EPYC, Intel Xeon).", "HSE06 single point, 4 runs (162 atoms): 457 to 751 s each on 16 vCPUs (AMD EPYC)."]}